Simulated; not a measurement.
{"formula": "K3Ta(O2)4", "space_group": "I-42m", "property": "large polarons", "method": {"name": "r²SCAN, by Fröhlich's model and Feynman's solution of it, from the band masses, the Born charges and the vibrations at Γ", "program": "dft", "known_error": "In our tests on six simple semiconductors and halides, the electrons' coupling lay within 20% of the value that follows from measurements in five (listed by Devreese, arXiv:cond-mat/0004497) and was half of it in CuCl (whose measured phonon we took from memory), and holes, edges of d or f bands and compounds of Pb, Bi or Po weren't tested."}, "notes": ["Spin–orbit coupling is left out. Where an edge is made of the levels of Ta, other than s levels, it can change that carrier's mass severalfold, and the other values change with the mass.", "Masses are in electron masses, at the polar phonons' energy from each band edge, and α is the Fröhlich coupling. The model leaves out short-range forces, which can trap a carrier whatever its α.", "Here k is in the reciprocal vectors of the cell that is given.", "The remaining notes are on the crystal's structure and ground state.", "In a wide-gap oxide of Ti, V, Nb, Ta, Mo or W, the gap in r²SCAN is typically 0 to 15% below the measured edge of absorption, by our tests."], "caution": "Some of these results are doubtful; see the notes after them.", "values": {"electron_frohlich_coupling": 8.31, "electron_polaron_binding_meV": null, "electron_polaron_mass_m_e": null, "hole_frohlich_coupling": 14.1, "hole_polaron_binding_meV": null, "hole_polaron_mass_m_e": null, "mean_longitudinal_polar_phonon_meV": 27}, "structure": {"cell": {"a": 6.811, "c": 7.763}, "sites": [["K", "2a", 0, 0, 0], ["K", "4d", 0, 0.5, 0.25], ["Ta", "2b", 0, 0, 0.5], ["O", "8i", 0.1399, 0.1399, 0.3095], ["O", "8i", 0.2127, 0.2127, 0.4796]], "relaxed_in": "r²SCAN", "starting_structure": "a calculated one from the Materials Project"}, "ground_state": {"method": "r²SCAN", "program": "dft", "energy_above_hull_meV_per_atom": 122, "magnetic_order": "none"}, "notes_on_the_results": {"notes": ["ε∞ is 2.60 and ε₀ is 10.2, and 1/ε∞ − 1/ε₀, as a mean over directions, is 0.274. The longitudinal polar modes that screen most lie between 8 and 70 meV. One mean stands for them only roughly.", "Electrons, at a point near k = (0, 0, 0.75): the conductivity mass is 1.5, and α uses ⟨√m⟩² = 1.7. Summed over the polar modes, α is 8.31, and with a mean phonon of 28 meV the length √(ħ/2mω) is 9.1 Å. The polaron is bound by 282 meV, and its mass is 150. With the band's anisotropy, the coupling is taken to add to the polaron's mass as α = 9.77 would in a round band. The polaron's binding and mass count as no value, since so strongly coupled a carrier may well trap itself and hop, which a large polaron's model doesn't describe.", "Holes, at the zone-boundary point k = (0.5, 0.5, 0): the conductivity mass is 4.1, and α uses ⟨√m⟩² = 4.3. Summed over the polar modes, α is 14.07, and with a mean phonon of 26 meV the length √(ħ/2mω) is 5.8 Å. The polaron is bound by 625 meV, and its mass is 2700. The polaron's binding and mass count as no value, since so strongly coupled a carrier may well trap itself and hop, which a large polaron's model doesn't describe."]}, "run_times": {"this_property": ["r²SCAN DFPT Γ-point phonons, permittivity and Born charges with their ground state (12 atoms, 75 k-points, further k-points of its own for the field's response): 18 s on 16 vCPUs (AMD EPYC).", "r²SCAN single point with band energies (12 atoms, 75 k-points, bands at 197 k-points): 15 s on 16 vCPUs (Intel Xeon).", "r²SCAN single point with band energies, 2 runs (12 atoms, 75 k-points): 7 s (bands at 1 k-point) and 17 s (bands at 42 k-points) on 4 vCPUs (Intel Xeon).", "Together these used 10 vCPU-minutes."]}}